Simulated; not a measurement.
{"formula": "Hf2ZrNi4Bi4", "space_group": "I-42m", "property": "relaxed structure and formation energy", "method": {"name": "r²SCAN", "program": "dft", "known_error": "On compounds other than oxides and halides in our tests, it missed measured formation enthalpies by 0.06 eV per atom and volumes by 1.6% on average. Its competing phases and elements may have used one too. Put on one zero, their energies agreed within 0.13 meV per atom in nine of ten, but about one magnetic run in fifty ended in another state."}, "notes": ["A learned potential took the relaxation's first steps, and DFT finished it. No distortion of lower symmetry was looked for, except any that an order of spins or orbitals brings, so the crystal may be unstable against one.", "The values with spin–orbit coupling rest on a further run, with no atom moved. All the others leave it out. In our tests on four compounds of Pb, formation energies lay 0.12 eV per atom below measured enthalpies on average without the coupling, and 0.03 below with it.", "The hull is built from a list of measured and predicted phases of these elements, in the same method. Most of those were relaxed by a learned potential and then loosely by DFT, which in a few left the potential's cell as it was.", "In our tests the cohesive energies of 22 transition metals missed by 0.4 eV per atom on average, and a compound carries its elements' errors in proportion.", "Without spin–orbit coupling, which lowers free atoms of Tl, Pb, Bi and Po, the cohesive energy is too high.", "A label such as Bi1 counts that element's sites, in the structure's order.", "Our list of phases has no other structure of this formula, so none was compared."], "caution": "Some of these results are doubtful; see the notes after them.", "values": {"formation_energy_eV_per_atom": -0.39, "energy_above_hull_meV_per_atom": 0, "cohesive_energy_eV_per_atom": 4.59, "band_gap_eV": 0.64, "gap_is_direct": false, "least_direct_gap_eV": 1.06, "density_g_per_cm3": 10.82, "volume_Å3_per_atom": 21.2, "magnetic_order": "none", "formation_energy_with_spin_orbit_eV_per_atom": -0.345, "band_gap_with_spin_orbit_eV": 0.6, "least_direct_gap_with_spin_orbit_eV": 1.01, "dimensions_of_bonding": 3, "is_polar": false, "nearest_neighbours_Å": {"Zr–Ni": 2.6, "Ni–Bi": 2.62, "Hf–Ni": 2.63}, "neighbours": {"Hf": "4 Ni at 2.63 Å and 6 Bi (2 at 3.04 and 4 at 3.10 Å)", "Zr": "4 Ni at 2.60 Å and 6 Bi (4 at 3.10 and 2 at 3.27 Å)", "Ni": "1 Zr at 2.60 Å, 4 Bi (1 at 2.62, 1 at 2.65 and 2 at 2.71 Å) and 2 Hf at 2.63 Å", "Bi1": "4 Ni at 2.71 Å, 2 Hf at 3.04 Å and 2 Zr at 3.10 Å", "Bi2": "4 Ni (2 at 2.62 and 2 at 2.65 Å), 4 Hf at 3.10 Å and 1 Zr at 3.27 Å"}, "lowest_mixture_of_other_formulas": [{"formula": "HfNiBi", "space_group": "Pmma", "share_of_atoms": 0.455, "formation_energy_eV_per_atom": -0.393, "structure_is_from": "Alexandria"}, {"formula": "Zr3Ni4Bi4", "space_group": "I-42m", "share_of_atoms": 0.333, "formation_energy_eV_per_atom": -0.445, "structure_is_from": "OQMD"}, {"formula": "HfNi3", "space_group": "R-3m", "share_of_atoms": 0.121, "formation_energy_eV_per_atom": -0.498, "structure_is_from": "the Materials Project"}, {"formula": "Bi", "share_of_atoms": 0.091}], "energy_above_that_mixture_meV_per_atom": -3}, "structure": {"cell": {"a": 6.191, "c": 12.17}, "sites": [["Hf", "4d", 0, 0.5, 0.25], ["Zr", "2a", 0, 0, 0], ["Ni", "8i", 0.2347, 0.2347, 0.1311], ["Bi", "4c", 0, 0.5, 0], ["Bi", "4e", 0, 0, 0.2686]], "relaxed_in": "r²SCAN", "before_relaxation": {"source": "a calculated one from the Open Quantum Materials Database", "space_group": "I-42m", "cell": {"a": 6.213, "c": 12.267}, "sites": [["Hf", "4d", 0, 0.5, 0.25], ["Zr", "2a", 0, 0, 0], ["Ni", "8i", 0.2362, 0.2362, 0.131], ["Bi", "4c", 0, 0.5, 0], ["Bi", "4e", 0, 0, 0.2669]]}}, "notes_on_the_results": {"notes": ["With a gap as narrow as this crystal's, r²SCAN can put the wrong valley lowest, as it does in Ge.", "The formation energy is relative to hcp Hf, ω-Zr (lower in r²SCAN than its usual form), ferromagnetic fcc Ni and rhombohedral Bi.", "No moments survive from a start with parallel spins.", "The band gap is indirect, from the zone-boundary point k = (0.5, 0.5, 0) to the zone-boundary point k = (0, 0, 1). The least direct gap lies at a point near k = (0.13, 0.13, 0). Here k is in the reciprocal axes of the conventional cell.", "Spin–orbit coupling narrows the gap in r²SCAN little, if at all. In our tests on such compounds of Pb, Bi or Po, that gap was typically 20 to 30% narrower than HSE06's, which may itself be too wide."]}, "run_times": {"relaxation_and_ground_state": ["The learned potential PET-OMat, first guess at the structure, which DFT may not use (11 atoms): 9 s on 4 vCPUs (AMD EPYC).", "r²SCAN single point, 4 runs (11 atoms): from 15 s (75 k-points) to 28 s (6×6×6 k-mesh) on 4 vCPUs (AMD EPYC), summing to 93 s.", "r²SCAN relaxation (11 atoms, 75 k-points, 5 steps): 24 s on 4 vCPUs (AMD EPYC).", "r²SCAN single point with band energies, 3 runs (11 atoms, 5×5×5 k-mesh): from 21 s (bands at 11 k-points) to 44 s (bands at 62 k-points) on 4 vCPUs (AMD EPYC), summing to 98 s.", "r²SCAN+SOC single point with band energies (11 atoms, 75 k-points, bands at 10 k-points): 34 s on 16 vCPUs (AMD EPYC).", "Together these used 24 vCPU-minutes."]}}